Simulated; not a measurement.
{"formula": "MnSc2TiO6", "space_group": "R3", "property": "relaxed structure and formation energy", "method": {"name": "r²SCAN+U (U = 1.7 eV on Mn and 1.4 eV on Ti)", "program": "dft", "known_error": "On oxides and halides with a U in our tests, it missed measured formation enthalpies by 0.03 eV per atom and volumes by 1% on average. Its competing phases and elements may have used any of our builds. Put on one zero, their energies agreed within 0.13 meV per atom in nine of ten, but about one magnetic run in fifty ended in another state."}, "notes": ["A learned potential took the relaxation's first steps, and DFT finished it. No distortion of lower symmetry was looked for, except any that an order of spins or orbitals brings, so the crystal may be unstable against one.", "The hull is built from a list of measured and predicted phases of these elements, in the same method. Most of those were relaxed by a learned potential and then loosely by DFT, which in a few left the potential's cell as it was.", "The energies of the metals with a U, and of O₂, F₂ and Cl₂, each have a shift that is fitted to measured formation enthalpies.", "A label such as Sc1 counts that element's sites, in the structure's order.", "Our list of phases has no other structure of this formula, so none was compared.", "Its gap is called direct or indirect in the zone of the magnetic cell, which is twice as large as the crystal's primitive cell and folds its bands.", "In our tests on oxides of divalent Mn or Ni, the gap in r²SCAN with a U was mostly too narrow, by up to 1.8 eV.", "r²SCAN+U can choose the wrong magnetic order, or give one to a crystal that really has none."], "values": {"formation_energy_eV_per_atom": -3.363, "energy_above_hull_meV_per_atom": 30, "band_gap_eV": 2.7, "gap_is_direct": true, "least_direct_gap_eV": 2.7, "density_g_per_cm3": 4.24, "volume_Å3_per_atom": 11.31, "magnetic_order": "antiferromagnetic", "kind_of_order_is_decided_in_this_method": true, "net_moment_μB_per_formula_unit": 0.0, "dimensions_of_bonding": 3, "is_polar": true, "nearest_neighbours_Å": {"Ti–O": 1.91, "Sc–O": 2.04, "Mn–O": 2.08}, "neighbours": {"Mn": "6 O (3 at 2.08 and 3 at 2.36 Å) [MnO₆ octahedron, uneven bonds, angles 76 to 106°]", "Sc1": "6 O (3 at 2.04 and 3 at 2.19 Å) [ScO₆ octahedron, angles 79 to 104°]", "Sc2": "6 O (3 at 2.11 and 3 at 2.14 Å) [ScO₆ octahedron, angles 75 to 102°]", "Ti": "6 O (3 at 1.91 and 3 at 2.07 Å) [TiO₆ octahedron, angles 78 to 102°]", "O1": "1 Ti at 1.91 Å, 2 Sc at 2.11 and 2.19 Å and 1 Mn at 2.36 Å", "O2": "2 Sc at 2.04 and 2.14 Å, 1 Ti at 2.07 Å and 1 Mn at 2.08 Å"}, "shortest_distances_of_other_pairs_Å": {"Sc–Ti": 2.93, "Mn–Sc": 3.07, "Mn–Ti": 3.76, "Sc–Sc": 3.84}, "lowest_mixture_of_other_formulas": [{"formula": "Sc2O3", "space_group": "Ia-3", "share_of_atoms": 0.5, "formation_energy_eV_per_atom": -3.946, "structure_is_from": "the Materials Project"}, {"formula": "MnTiO3", "space_group": "R-3", "share_of_atoms": 0.5, "formation_energy_eV_per_atom": -2.84, "structure_is_from": "the Materials Project"}], "energy_above_that_mixture_meV_per_atom": 30}, "structure": {"cell": {"a": 5.263, "c": 14.14}, "sites": [["Mn", "3a", 0, 0, 0], ["Sc", "3a", 0, 0, 0.2172], ["Sc", "3a", 0, 0, 0.7179], ["Ti", "3a", 0, 0, 0.5105], ["O", "9b", 0.0039, 0.3607, 0.7838], ["O", "9b", 0.0504, 0.6758, 0.2773]], "relaxed_in": "r²SCAN+U (U = 1.7 eV on Mn and 1.4 eV on Ti)", "before_relaxation": {"source": "a calculated one from the Alexandria database", "space_group": "R3", "cell": {"a": 5.306, "c": 14.286}, "sites": [["Mn", "3a", 0, 0, 0], ["Sc", "3a", 0, 0, 0.2169], ["Sc", "3a", 0, 0, 0.7161], ["Ti", "3a", 0, 0, 0.509], ["O", "9b", 0.0029, 0.3601, 0.783], ["O", "9b", 0.051, 0.6773, 0.2767]]}}, "notes_on_the_results": {"notes": ["Through its 6 O, Mn shares a face with 1 Sc, edges with 3 Sc, and corners with 3 Sc and 6 Ti. Through its 6 O, Sc1 shares a face with 1 Mn, edges with 3 Ti, and corners with 3 Mn and 6 Sc (Sc–O–Sc 127 to 134°). Through its 6 O, Sc2 shares a face with 1 Ti, edges with 3 Mn, and corners with 6 Sc (Sc–O–Sc 127 to 134°) and 3 Ti. Through its 6 O, Ti shares a face with 1 Sc, edges with 3 Sc, and corners with 6 Mn and 3 Sc.", "The formation energy is relative to Mn's fitted energy, hcp Sc (ferromagnetic in r²SCAN, unlike the real metal; the moments lower that metal by about 40 meV per Sc atom), Ti's fitted energy and O₂'s fitted energy.", "Occupations of the d shells' natural orbitals, out of 1 for each spin, with U = 1.7 eV on Mn and 1.4 eV on Ti: Mn, majority 0.99 × 3, 0.98 × 2 and minority 0.09 × 2, 0.04, 0.03 × 2; Ti, 0.29 × 2, 0.18, 0.17 × 2 in both spins."]}, "run_times": {"relaxation_and_ground_state": ["The learned potential PET-OMat, first guess at the structure, which DFT may not use (10 atoms): 7 s on 4 vCPUs (Intel Xeon).", "r²SCAN+U single point, 6 runs (spin-polarised): from 13 s (10 atoms, 4×4×4 k-mesh, light settings) to 36 s (20 atoms, 32 k-points, light settings) on 4 vCPUs (AMD EPYC), summing to 2.5 min.", "r²SCAN+U single point, 2 runs (spin-polarised): 12 s (10 atoms, 392 k-points) and 21 s (20 atoms, 196 k-points) on 16 vCPUs (AMD EPYC).", "r²SCAN+U relaxation (10 atoms, 98 k-points, spin-polarised, 6 steps): 9 s on 16 vCPUs (AMD EPYC).", "r²SCAN+U single point with band energies, 2 runs (20 atoms, 196 k-points, spin-polarised): 21 s (bands at 22 k-points) and 29 s (bands at 48 k-points) on 16 vCPUs (AMD EPYC).", "Together these used 35 vCPU-minutes."]}}